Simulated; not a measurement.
{"formula": "Ti3GeC2", "space_group": "P6_3/mmc", "property": "relaxed structure and ground state", "method": {"name": "LAK", "program": "VASP 6.6.1", "in_general": "The crystal is relaxed with density functional theory in VASP, a plane-wave PAW code, using LAK, a meta-GGA functional, with spin. DFT starts from a learned potential's guess (PET-MAD or PET-OMat) where that lies near the starting structure, and from the starting structure too where the guess goes far. A few collinear magnetic orders are tried wherever a moment survives, and the relaxation keeps the starting symmetry unless such an order lowers it. All this is at 0 K, for perfectly ordered crystals, without zero-point energy, spin–orbit coupling, a Hubbard U or long-range dispersion forces. VASP gives the energies, forces and stresses, and our own optimiser moves the atoms and the cell, with the stress corrected for the finite cutoff."}, "values": {"volume_Å3_per_atom": 12.52, "density_g_per_cm3": 5.31, "formation_energy_eV_per_atom": -0.828, "band_gap_eV": 0.0, "magnetic_order": "none"}, "structure": {"cell": {"a": 3.11, "c": 17.933}, "sites": [["Ti", "2a", 0, 0, 0], ["Ti", "4f", "1/3", "2/3", 0.1326], ["Ge", "2b", 0, 0, 0.25], ["C", "4f", "1/3", "2/3", 0.5718]], "relaxed_in": "LAK", "starting_structure": "a calculated one from the Materials Project", "before_relaxation": {"space_group": "P6_3/mmc", "cell": {"a": 3.092, "c": 17.814}, "sites": [["Ti", "2a", 0, 0, 0], ["Ti", "4f", "1/3", "2/3", 0.133], ["Ge", "2b", 0, 0, 0.25], ["C", "4f", "1/3", "2/3", 0.572]]}}, "notes_on_the_results": {"notes": ["Relaxed Ti₃GeC₂: space group P6_3/mmc, 12 atoms in the primitive cell, 12.52 Å³ per atom, 5.31 g/cm³", "Neighbours: Ti1 has 6 C at 2.21 Å and 12 Ti (6 at 2.98 and 6 at 3.11 Å) [TiC₆ octahedron]. Ti2 has 3 C at 2.10 Å, 3 Ge at 2.77 Å and 9 Ti (3 at 2.98 and 6 at 3.11 Å). Ge has 6 Ti at 2.77 Å and 6 Ge at 3.11 Å [anticuboctahedron]. C has 6 Ti (3 at 2.10 and 3 at 2.21 Å) [CTi₆ octahedron, angles 87 to 96°].", "Formation energy: −0.828 eV per atom, from ω-Ti (space group P6/mmm, ferrimagnetic in LAK, unlike the real metal; LAK puts this form 16 meV per atom lower than hcp Ti), Ge (space group Fd-3m) and graphite (space group P6_3/mmc).", "Magnetism: no moments. No lower state came from starting with parallel spins.", "Band gap (LAK): none, so it is a metal. The density of states at the Fermi level, averaged over about 0.1 eV, is 0.30 per eV per atom."]}, "run_times": {"this_calculation": ["VASP, LAK single point, 4 runs (12 atoms): from 2.3 min (36 k-points, spin-polarised, light settings) to 5.8 min (200 k-points, spin-polarised, light settings) on 4 vCPUs, summing to 17 min.", "The learned potential PET-OMat, finite-difference Hessian to precondition DFT's relaxation, 2 runs (12 atoms): 7 to 10 s each on 4 vCPUs (Intel Xeon).", "VASP, LAK relaxation, 2 runs (12 atoms, 3 steps): 2.9 min (200 k-points) and 8.9 min (507 k-points) on 16 vCPUs.", "VASP, LAK single point with band energies (12 atoms, 507 k-points, bands at 90 k-points): 4.5 min on 16 vCPUs (AMD EPYC).", "Together these used 5.4 vCPU-hours."]}}